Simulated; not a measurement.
{"fragment": "CH4", "formula": "CH4", "covered_by": "CH*, 14 in the cell, or 13.8 a nm²", "face": "Ru(0001)", "about": "Part of a network of reactions for the thermal atomic layer deposition of Ru on itself. The slab was cut from the crystal at rev-vdW-DF2's lattice (a = 2.711, c = 4.276 Å), and is 6.4 Å thick, with its lowest 50% of atoms held. In rev-vdW-DF2's tests of this slab with Cl, CO and an adatom, a finer k-mesh than the energies' moved an energy of adsorption by up to 0.01 eV (0.5%), a wider cell (where the site was the same) by 0.01 eV (0.6%), and more held layers by 0.07 eV (3.3%), where the percentages are of those energies' mean size.", "method": "Plane-wave PAW DFT in our DFT code. rev-vdW-DF2 made the structures and vibrations, from starts that learned potentials proposed, and r²SCAN+rVV10, optB88-vdW and RPBE are single points on those structures. optB88-vdW is close kin to rev-vdW-DF2, so their agreement shows little. RPBE has no dispersion, so it binds large fragments too weakly, to the slab and to each other. A star marks what is adsorbed. Energies are electronic, with no zero-point energy unless they say so. PET-MAD ran with D3 dispersion. The slab is Ru64, with its lowest 32 atoms held, in a cell of 1.02 nm² by 25 Å, with a dipole correction. Its k-mesh is 2×2 shifted for structures and 3×3 shifted for energies, which are extrapolated from a Gaussian smearing of 0.2 eV. Each energy had a search for lower electronic states. rev-vdW-DF2's also tested for a magnet, and the other methods have spin only where it found one. In a bond or a structure the slab's atoms are marked (s) and the layer's (l), and z is from the slab's highest atom under the layer alone. Atoms count as bonded within 1.22 times the sum of their covalent radii plus 0.1 Å, and hollows of different stacking aren't told apart. Wavenumbers are with the slab held still, so by the reduced mass the stretch of a bond to one of its atoms is too low, by up to about half where that atom is much the lighter. The layer is held still too, so the stretch of a heavy atom's bond to one of its light atoms can be several times too low. The layer's copies are spectators, and whatever the equation names is added to them. Every structure has that same count, which stay whole on the slab but are arranged anew, and its energy is taken against the layer alone, as its own search arranged it, which needn't be the lowest way. What is added can squeeze the spectators into the rest of a small cell, which can cost more than on a wide face at this coverage. Only a metal atom that is added, bare or in a complex, may bond to spectators, and not if one of its ligands is their like. Any other bond to one counts as another species, and so as another step. Whether such a layer would form, or last at a process's temperature, isn't tested here.", "the_layer_alone_in_rev-vdW-DF2": {"copies_by_their_bonds": {"C to 3 Ru": 14}}, "known_errors": ["Against 9 binding energies of H, O and small molecules on Ru, Rh and Ir, derived from measurements, the mean absolute error was 0.33 eV (29% of the mean size) in rev-vdW-DF2, 0.49 (43%) in r²SCAN+rVV10, 0.33 (29%) in optB88-vdW and 0.29 (25%) in RPBE. In rev-vdW-DF2, all of them were too strong. RPBE's error is mostly that of NH₃ and two alkanes, which it binds too weakly or not at all. In rev-vdW-DF2, 7 differences between them of over 0.2 eV (0.61 on average) were 25% off, and 100% had the right sign. So rev-vdW-DF2 missed our pass mark (0.2 eV and 25%, with differences under 50% off and 85% right in sign). Trends between faces are barely tested. No measured case had a halogen, a precursor or a large ligand, or was on Mo or a compound.", "That check is of clean faces. Among spectators only two values were checked, water's binding among O on Ru and CO's barrier to burning among O on Rh (with 0.44 of a layer, against the measured 0.5), and the mean absolute error was 0.18 eV (20% of the mean size) in rev-vdW-DF2, 0.33 (37%) in r²SCAN+rVV10, 0.18 (21%) in optB88-vdW and 0.27 (30%) in RPBE. These are too few for a pass.", "A lower arrangement may exist. A fragment that is no step's reactant has seldom had such a start.", "Of 161 random states and tops on covered faces, a search twice as long from another seed found one lower by over 0.1 eV for 29 (18%), by 1.12 eV at most, and only a higher one for 25. It found one for 1 of the 2 that had none.", "In 14 random cases with no spin in the narrower cells, VASP's r²SCAN+rVV10 gave the saddles' heights over their two ends within 0.008 eV of this program's on average (1.0% of their mean size), and 0.04 eV at worst."], "search": "The learned potential PET-MAD relaxed 56 starts, and then 32 changes to the lowest. Some were set aside, as two spectators came within bonding distance (21 starts). Another learned potential relaxed the lowest again. DFT relaxed 5 of the proposed structures.", "reaction": "CH4(g) → CH4*", "its_energy_eV": {"covered": {"rev-vdW-DF2": -0.14, "r²SCAN+rVV10": -0.17, "optB88-vdW": -0.19, "RPBE": 0.09, "range": "0.28 eV, 190% of their mean size (0.05 eV without RPBE)", "signs": "differ, but only by RPBE's"}, "clean": {"rev-vdW-DF2": -0.13, "r²SCAN+rVV10": -0.18, "optB88-vdW": -0.16, "RPBE": 0.11}}, "rise_from_the_clean_face_eV": {"rev-vdW-DF2": -0.02, "r²SCAN+rVV10": 0.01, "optB88-vdW": -0.03, "RPBE": -0.02, "range": "0.04 eV, of values near zero (0.04 eV without RPBE)", "signs": "too near zero to tell"}, "in_rev-vdW-DF2": {"bonded": "it lies clear of the slab", "bonded_on_the_clean_face": "no bond to the slab", "bonds_to_the_slab_Å": "none, and the nearest contact is 3.58 Å", "own_bonds_Å": {"C1–H2": 1.1, "C1–H3": 1.1, "C1–H4": 1.1, "C1–H5": 1.1}, "bader_charge_e": -0.01, "bader_charges_e": {"C1": -0.01, "H2": 0.02, "H3": -0.01, "H4": -0.01, "H5": -0.01}, "work_function_eV": {"the_layer_alone": 3.9, "with_it": 3.92}, "wavenumbers_cm-1": "39 53 63 69 107 168 1286 1291 1295 1508 1510 2942 3046 3048 3058", "to_the_nearest_spectators_Å": ["H2–H(l) 2.35", "H2–H(l) 2.42", "H2–H(l) 2.43"], "structure_Å": "C1 0.00 0.00 4.43; H2 0.01 0.01 3.34; H3 -0.93 -0.46 4.79; H4 0.06 1.03 4.81; H5 0.86 -0.57 4.81; H(l) -1.84 1.09 2.37; H(l) 0.92 -2.00 2.33; H(l) 2.21 0.24 2.34"}, "run_times": ["a search for a fragment's layers with the learned potential PET-MAD (104 atoms): 704 s on 16 vCPUs (AMD EPYC).", "anneals by molecular dynamics, and relaxations with a learned potential, and not DFT (92 atoms): 105 s on one shared H100.", "relaxations with a learned potential, and not DFT, 2 runs (92 to 97 atoms): 1 s each on one shared H100.", "rev-vdW-DF2 relaxation of a slab in our DFT code, 8 runs (92 to 97 atoms): 44 to 540 s each on 16 vCPUs (AMD EPYC, Intel Xeon).", "rev-vdW-DF2 single point on a slab in our DFT code, with a search for lower electronic states, 4 runs (92 to 97 atoms): 45 to 346 s each on 16 vCPUs (AMD EPYC, Intel Xeon).", "a search for a fragment's poses with the learned potential PET-MAD (69 atoms): 65 s on 16 vCPUs (AMD EPYC).", "a search for a fragment's poses among spectators with the learned potential PET-MAD (97 atoms): 303 s on 16 vCPUs (Intel Xeon).", "r²SCAN+rVV10 single point on a slab in our DFT code, with a search for lower electronic states, 2 runs (92 to 97 atoms): 158 to 243 s each on 16 vCPUs (AMD EPYC).", "optB88-vdW single point on a slab in our DFT code, with a search for lower electronic states, 2 runs (92 to 97 atoms): 84 to 97 s each on 16 vCPUs (Intel Xeon).", "RPBE single point on a slab in our DFT code, with a search for lower electronic states, 2 runs (92 to 97 atoms): 42 to 293 s each on 16 vCPUs (AMD EPYC, Intel Xeon).", "rev-vdW-DF2 force constants of an adsorbate by finite differences in our DFT code (97 atoms): 565 s on 16 vCPUs (AMD EPYC)."]}